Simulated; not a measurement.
{"formula": "NbMoO4", "space_group": "Cmmm", "property": "phonon spectrum", "method": {"name": "harmonic phonons by finite displacements in r²SCAN+U", "program": "Our DFT code for the forces and phonopy 4.13 for the dynamical matrices, with our own scripts for the force constants, their interpolation and the sums", "known_error": "In our tests of r²SCAN, 11 of 136 crystals with a measured structure had an imaginary mode, and in 7 crystals whose lowest mode was at 20i to 73i cm⁻¹, VASP's lay within 9 cm⁻¹ of it. Those tests had phonopy's usual interpolation, and not this one, which hasn't been tested against measurement. It's least sure for the softest sound waves, which it can make too stiff or too soft, above all in layers, chains or molecules."}, "notes": ["The force constants are from frozen waves at 8 distinct wavevectors, on a superlattice that is at least 11 Å across.", "The LO–TO splitting is from Born charges and ε∞ found by perturbation theory in our DFT code with PBEsol+U, on the crystal as relaxed in PBEsol+U, with a U of 4.38 eV on Mo, so the longitudinal modes and the highest frequency are less sure than the rest.", "The optical frequencies at Γ are without the shift of the longitudinal modes.", "The zone's boundary is listed only where a wave doubles the cell.", "A negative frequency is an imaginary one.", "Wavevectors q are in the reciprocal axes of the conventional cell.", "The remaining notes are on the crystal's structure and ground state.", "The gap in r²SCAN+U may be too narrow, but a U on Mo or W can also open a gap in a crystal that is really a metal.", "r²SCAN+U can choose the wrong magnetic order, or give one to a crystal that really has none."], "caution": "Some of these results are doubtful; see the notes after them.", "values": {"has_imaginary_modes": true, "most_imaginary_frequency_cm-1": -144, "most_imaginary_at": "Γ", "highest_frequency_cm-1": 785, "optical_frequencies_at_gamma_cm-1": [-144, 130, 248, 276, 285, 303, 344, 390, 410, 436, 444, 466, 519, 658, 772], "highest_longitudinal_frequency_at_gamma_cm-1": 782, "frequencies_at_zone_boundary_cm-1": {"q = (1, 0, 0)": [-135, 82, 91, 111, 205, 221, 233, 253, 331, 349, 401, 405, 449, 467, 468, 514, 733, 776], "q = (1/2, 1/2, 0)": [-111, 134, 157, 166, 197, 208, 234, 267, 271, 382, 390, 439, 442, 454, 533, 620, 754, 772], "q = (0, 0, 1/2)": [-93, 184, 185, 209, 230, 265, 283, 292, 311, 335, 374, 452, 504, 505, 506, 581, 674, 724], "q = (1, 0, 1/2)": [-86, 61, 151, 220, 248, 260, 268, 285, 301, 377, 393, 463, 472, 480, 511, 581, 673, 725], "q = (1/2, 1/2, 1/2)": [-85, 145, 166, 188, 200, 258, 294, 296, 319, 377, 388, 411, 498, 511, 533, 596, 614, 728]}, "dispersion_cm-1": {"(ζ, 0, 0)": {"ζ = 0": [-144, 0, 0, 0, 130, 248, 276, 303, 303, 390, 398, 410, 436, 444, 466, 658, 772, 782], "ζ = 1/4*": [-116, 32, 65, 106, 147, 239, 279, 288, 293, 386, 393, 419, 443, 447, 460, 649, 771, 785], "ζ = 1/2*": [-88, 57, 129, 182, 185, 218, 239, 259, 295, 380, 394, 434, 443, 448, 462, 612, 761, 785], "ζ = 3/4*": [-114, 74, 126, 144, 208, 224, 227, 245, 313, 365, 404, 414, 446, 460, 467, 547, 743, 780], "ζ = 1": [-135, 82, 91, 111, 205, 221, 233, 253, 331, 349, 401, 405, 449, 467, 468, 514, 733, 776]}, "(0, ζ, 0)": {"ζ = 0": [-144, 0, 0, 0, 130, 248, 276, 285, 319, 344, 390, 410, 444, 466, 519, 646, 658, 772], "ζ = 1/4*": [-146, 33, 46, 95, 145, 249, 261, 283, 322, 345, 396, 406, 448, 467, 522, 633, 678, 774], "ζ = 5/12*": [-148, 54, 75, 145, 164, 231, 250, 277, 333, 345, 404, 405, 448, 468, 523, 605, 701, 777], "ζ = 1/2*": [-147, 63, 86, 164, 174, 211, 251, 273, 339, 344, 405, 407, 447, 469, 523, 583, 712, 778], "ζ = 3/4*": [-140, 84, 106, 134, 197, 207, 243, 260, 336, 353, 403, 409, 446, 468, 506, 517, 730, 778], "ζ = 1": [-135, 82, 91, 111, 205, 221, 233, 253, 331, 349, 401, 405, 449, 467, 468, 514, 733, 776]}, "(0, 0, ζ)": {"ζ = 0": [0, 0, 0, 130, 147, 276, 285, 303, 344, 390, 408, 436, 444, 466, 519, 621, 658, 772], "ζ = 1/8*": [43, 65, 108, 151, 187, 265, 281, 296, 342, 384, 421, 429, 444, 450, 533, 618, 657, 768], "ζ = 1/4*": [63, 120, 189, 198, 228, 266, 271, 275, 332, 366, 393, 437, 446, 467, 554, 595, 661, 757], "ζ = 3/8*": [-22, 161, 183, 240, 245, 246, 248, 307, 338, 344, 352, 445, 471, 494, 551, 572, 668, 737], "ζ = 1/2": [-93, 184, 185, 209, 230, 265, 283, 292, 311, 335, 374, 452, 504, 505, 506, 581, 674, 724]}}, "density_of_states": {"bin_width_cm-1": 40, "percent_of_modes": [0, 2, 4, 5, 8, 7, 9, 9, 5, 9, 6, 7, 6, 4, 3, 3, 3, 1, 5, 2], "percent_imaginary": 2.2}, "mean_frequency_cm-1": null, "zero_point_energy_meV_per_atom": null, "vibrational_entropy_J_per_K_mol_atoms": null, "isochoric_heat_capacity_J_per_K_mol_atoms": null}, "structure": {"cell": {"a": 6.738, "b": 6.817, "c": 3.126}, "sites": [["Nb", "2a", 0, 0, 0], ["Mo", "2c", 0.5, 0, 0.5], ["O", "4g", 0.2902, 0, 0], ["O", "4j", 0, 0.187, 0.5]], "relaxed_in": "r²SCAN+U (U = 2.7 eV on Mo)", "starting_structure": "a calculated one from the Materials Project"}, "ground_state": {"method": "r²SCAN+U", "program": "our DFT code", "energy_above_hull_meV_per_atom": 13, "magnetic_order": "antiferromagnetic"}, "notes_on_the_results": {"notes": ["For the interpolation, each force constant, apart from the dipoles' part, which is summed by Ewald's method, is shared among its pair's periodic images, with weights that fall as the seventh power of their distance, and the shares are then adjusted to meet Born and Huang's conditions of rotational invariance and zero stress. That leaves the modes at the superlattice's own wavevectors as they were calculated.", "There are imaginary modes at 6 of the 8 wavevectors that were calculated. The lowest calculated mode is 144i cm⁻¹ at Γ. It has 60% of its kinetic energy on Nb and 30% on O, and moves the atoms mostly along c. So the crystal would distort at 0 K, unless zero-point motion prevents it. Heat can make such a structure stable, which harmonic phonons can't show.", "The sums over the modes don't count as values, since they need every mode to be real. With every imaginary mode, which is 2.2% of all, taken as a real one of the same size, the sums over the zone give a mean frequency of 363 cm⁻¹, a zero-point energy of 67.5 meV per atom, and at 298 K an entropy of 18.5 and a heat capacity of 19.0 J/(K·mol of atoms).", "The forces are those of its calculated antiferromagnetic order at 0 K.", "The dispersion's lines are in the reciprocal axes of the conventional cell, and run from Γ up to the wave that doubles the primitive cell. A point with * is interpolated, which is least sure for the lowest branches, and can make a real mode imaginary, or an imaginary one real. At ζ = 0 the longitudinal modes have their shift for that direction. A mode with * that lies below the lowest calculated one may be the interpolation's own error.", "The remaining notes are on the crystal's structure and ground state.", "The crystal lies 13 meV per atom above another structure of this formula, one from our own calculations in space group I4_1md.", "A U works against bonds between atoms of Mo or W, and favours moments in their place. In this crystal, atoms of Mo or W have moments, and their polyhedra share edges or faces. Not all such neighbours really bond. But if these do, their moments, their couplings and the gap may be false, and a form with shorter bonds may be more stable. An oxide may also seem much more stable than it is: of 36 with such moments, the U lowered the energy above the hull in 28, and by over 100 meV per atom in 11."]}, "run_times": {"this_property": ["Our DFT code, r²SCAN+U single point, 44 runs (spin-polarised): from 13 s (12 atoms, 360 k-points) to 3.1 min (48 atoms, 90 k-points) on 16 vCPUs (AMD EPYC), summing to 62 min.", "Our DFT code, PBEsol+U single point, 2 runs (12 atoms, spin-polarised): 7 s (72 k-points) and 48 s (256 k-points) on 4 vCPUs.", "Our DFT code, PBEsol+U relaxation (12 atoms, 144 k-points, spin-polarised, 6 steps): 37 s on 4 vCPUs (Intel Xeon Platinum 8488C).", "Our DFT code, PBEsol+U single point with band energies, 2 runs (12 atoms, 256 k-points, spin-polarised): 19 s (bands at 30 k-points) and 62 s (bands at 144 k-points) on 4 vCPUs (Intel Xeon).", "Our DFT code, PBEsol+U DFPT permittivity and Born charges with their ground state (12 atoms, 150 k-points, 600-point k-mesh for the field's response in a reduced basis, 1,440-point k-mesh for the sum of the electric susceptibility, spin-polarised): 2.0 min on 16 vCPUs (AMD EPYC).", "phonopy, phonon spectrum and thermal properties from given force constants (6 atoms): 2 s on 4 vCPUs (AMD EPYC).", "phonopy, phonon spectrum and thermal properties from given force constants (6 atoms): 8 s on 1 vCPU (Intel Xeon).", "phonopy, phonon density of states from given force constants (6 atoms): 3 s on 1 vCPU (Intel Xeon).", "phonopy, phonon dispersion from given force constants (6 atoms): 1 s on 1 vCPU (Intel Xeon).", "Together these used 17 vCPU-hours."]}}